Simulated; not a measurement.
{"formula": "AgBiSbS4", "space_group": "Imma", "property": "Bader charges", "method": {"name": "r²SCAN+rVV10, with Bader's analysis of the density", "program": "our DFT code", "known_error": "In our tests on over 100 crystals, our DFT code's and VASP's mean charges of an element differed by 0.01 e in the median, and by about 0.3 e at most, in perchlorates, where our DFT code's match a calculation with all the electrons."}, "notes": ["A Bader charge is not an oxidation state: in a salt it's usually smaller, and in an alloy it also counts how the atoms share the space.", "Our own script averages the atoms' charges, and gives any maximum of the density on a bond between two like atoms of a non-metal or metalloid to those atoms.", "Electrons between the atoms, as in an electride, count as an atom's unless the density has a maximum there.", "The values leave out spin–orbit coupling."], "structure": {"cell": {"a": 7.714, "b": 7.975, "c": 11.218}, "sites": [["Ag", "4e", 0, 0.25, 0.6299], ["Bi", "4a", 0, 0, 0], ["Sb", "4c", 0.25, 0.25, 0.25], ["S", "8h", 0, 0.0162, 0.2523], ["S", "8i", 0.2471, 0.25, 0.4839]], "relaxed_in": "r²SCAN+rVV10", "starting_structure": "a calculated one from the Alexandria database"}, "values": {"mean_charges_e": {"Ag": 0.5, "Bi": 1.37, "Sb": 1.42, "S": -0.82}, "mean_basin_volumes_Å3": {"Ag": 22.8, "Bi": 21.7, "Sb": 18.1, "S": 27.5}}, "ground_state": {"method": "r²SCAN+rVV10", "program": "our DFT code", "energy_above_hull_meV_per_atom": 70, "magnetic_order": "none"}, "run_times": {"this_property": ["Our DFT code, r²SCAN+rVV10 single point with Bader charges (14 atoms, 300 k-points): 19 s on 16 vCPUs (AMD EPYC)."]}}